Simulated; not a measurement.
{"formula": "CuSc2NpO8", "space_group": "C2/m", "property": "spin–orbit splittings at the band edges", "method": {"name": "r²SCAN with spin–orbit coupling", "program": "dft", "known_error": "In our tests on 11 semiconductors with no atom heavier than tellurium, r²SCAN's split-off energies were typically 5% under the measured ones (in Carrier and Wei, arXiv:cond-mat/0403409), while its gaps are usually too narrow, and its spin splittings have had only one test against measurement (Sakano et al., arXiv:1205.3005)."}, "notes": ["The bands, and so the gap, were made self-consistent with spin–orbit coupling, with no atom moved.", "The crystal has an inversion, which with time reversal keeps every level twofold, so no band's spins are split.", "Coordinates of k are in the reciprocal axes of the conventional cell.", "The remaining notes are on the crystal's structure and ground state.", "Where empty 5f levels set the gap, that in r²SCAN can be far narrower than a hybrid functional's, and we haven't tested it against measurement."], "caution": "Some of these results are doubtful; see the notes after them.", "values": {"r²SCAN_gap_without_the_coupling_eV": 0.59, "r²SCAN_gap_with_the_coupling_eV": 0.53, "valence_top_at": "near k = (0.29, 0, −0.22)", "conduction_bottom_at": "zone-boundary point k = (1, 0, −0.5)", "valence_spin_splitting_meV": 0, "valence_spin_splitting_coefficient_α_eV_Å": 0, "conduction_spin_splitting_meV": 0, "conduction_spin_splitting_coefficient_α_eV_Å": 0}, "structure": {"cell": {"a": 6.999, "b": 6.465, "c": 6.535, "beta": 97.35}, "sites": [["Cu", "2a", 0, 0, 0], ["Sc", "4i", 0.4658, 0, 0.227], ["Np", "2c", 0, 0, 0.5], ["O", "4g", 0, 0.2901, 0], ["O", "4h", 0, 0.3052, 0.5], ["O", "4i", 0.172, 0, 0.2355], ["O", "4i", 0.2142, 0, 0.6988]], "relaxed_in": "r²SCAN", "starting_structure": "a calculated one from the Alexandria database"}, "ground_state": {"method": "r²SCAN", "program": "dft", "energy_above_hull_meV_per_atom": 109, "magnetic_order": "none"}, "notes_on_the_results": {"notes": ["Without the coupling, neither edge is a threefold level that lies clear of the other bands, so no split-off energy is given."]}, "run_times": {"this_property": ["r²SCAN+SOC single point with band energies (12 atoms, 100 k-points, with a search for the band edges over many further k-points): 48 s on 16 vCPUs (AMD EPYC)."]}}